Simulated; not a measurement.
{"formula": "SmSI", "space_group": "R-3m", "property": "one free layer's structure and bands, and the energy to peel it off the crystal", "method": {"name": "r²SCAN+rVV10, with HSE06 for the gap that is marked so", "program": "our DFT code", "known_error": "In our tests its exfoliation energies lay within the wide scatter of measurements for three crystals and 35% under the one measurement for a fourth, the gaps of 11 monolayers were on average a fifth narrower than tunnelling spectra give on a substrate (which itself narrows them), and the ionisation energies of three dichalcogenides were within 0.15 eV of the usual values on a substrate, so that with the narrow gaps their affinities came out 0.4 to 0.6 eV too large, while wide-gap BN's ionisation energy was 1.5 eV too small. Those tests were all without HSE06."}, "notes": ["Here k is in the reciprocal vectors of the layer's cell.", "The band edges leave out the 4f levels of Sm, which may really lie in the gap and set the ionisation energy or the affinity.", "The layer's values leave out spin–orbit coupling, which can narrow a gap by several tenths of an eV, and move its edges, where they have I states.", "The shortest contact between the crystal's layers is I–I.", "The layer was relaxed with about 14 Å of vacuum between its images, keeping its symmetry, and wasn't tested for distortions or unstable vibrations. Its cell is converged to about 0.3% by its stress, with any steps made between relaxations in fixed cells.", "The space group and the ground state are the bulk crystal's, as are the sizes of the errors in the later notes, though their warnings about the method hold for the layer too.", "The remaining notes are on the crystal's structure and ground state.", "Sm is calculated as trivalent, with its 4f electrons held in the core, so their moment and levels are left out. Its PAW file is pslibrary's, regenerated with an added f projector that was set by agreement with VASP.", "Sm's empty 4f level may really lie below the conduction band, and narrow the gap.", "The gap in r²SCAN+rVV10 is usually too narrow, unless a real 4f level lies inside it.", "With spin–orbit coupling a gap in r²SCAN+rVV10 is usually too narrow, so it needn't be nearer the real one than the gap without.", "The ground state's values with spin–orbit coupling are our DFT code's without it, plus the changes that VASP finds in r²SCAN, since our DFT code can't add it with our PAW files that hold 4f electrons in the core."], "caution": "Some of these results are doubtful; see the notes after them.", "structure": {"free_layer": {"layer_group_in_its_standard_setting": "p-3m1", "cell": {"a": 4.552, "b": 4.552, "gamma": 120.0}, "columns": ["element", "x", "y", "height_Å"], "atoms": [["Sm", 0.6667, 0.3333, -1.795], ["Sm", 0.3333, 0.6667, 1.795], ["S", 0.3333, 0.6667, -1.032], ["S", 0.6667, 0.3333, 1.032], ["I", 0.0, 0.0, -3.796], ["I", 0.0, 0.0, 3.796]], "relaxed_in": "r²SCAN+rVV10"}, "bulk_crystal": {"cell": {"a": 4.552, "c": 32.735}, "sites": [["Sm", "6c", 0, 0, 0.1119], ["S", "6c", 0, 0, 0.1982], ["I", "6c", 0, 0, 0.3842]], "relaxed_in": "r²SCAN+rVV10", "starting_structure": "a measured one from the Crystallography Open Database"}}, "values": {"exfoliation_energy_meV_per_Å2": 12.1, "exfoliation_energy_meV_per_atom": 36, "layer_band_gap_eV": 2.93, "layer_gap_is_direct": false, "layer_least_direct_gap_eV": 3.3, "layer_valence_top_at": "a point near k = (0.07, 0.04)", "layer_conduction_bottom_at": "K", "layer_band_gap_hse06_eV": 3.54, "layer_ionisation_energy_eV": 6.63, "layer_electron_affinity_eV": 3.7, "layer_magnetic_order_without_4f_moments": "none", "layer_thickness_between_outermost_nuclei_Å": 7.59, "layer_strain_when_freed_percent": 0.0, "layer_spacing_in_the_crystal_Å": 10.91, "shortest_contact_between_layers_Å": 4.24}, "ground_state": {"method": "r²SCAN+rVV10", "program": "our DFT code", "energy_above_hull_meV_per_atom": 0, "magnetic_order_without_4f_moments": "none"}, "notes_on_the_results": {"notes": ["Where the edges lie is less sure than the gap, since other valleys may come close.", "In HSE06, by our DFT code, at the same positions and without spin–orbit coupling, the layer's gap is 3.54 eV, indirect by 0.36 eV. The crystal's gap in HSE06 is 3.29 eV.", "The remaining notes are on the crystal's structure and ground state.", "The ground state's band edges weren't searched for again with spin–orbit coupling, so its gap with that may be too wide."]}, "run_times": {"this_property": ["Our DFT code, r²SCAN+rVV10 single point, 6 runs (6 atoms): from 7 s (75 k-points) to 9 s (25 k-points, cell with vacuum) on 4 vCPUs (AMD EPYC), summing to 46 s.", "Our DFT code, r²SCAN+rVV10 relaxation in a fixed cell, 2 runs (6 atoms, 25 k-points, cell with vacuum): 10 s (5 steps) and 11 s (3 steps) on 4 vCPUs (AMD EPYC).", "Our DFT code, r²SCAN+rVV10 single point with band energies, 3 runs (6 atoms, 25 k-points, cell with vacuum): from 7 s (bands at 21 k-points) to 16 s (bands at 39 k-points) on 4 vCPUs (AMD EPYC), summing to 35 s.", "Our DFT code, HSE06 single point with band energies, 2 runs (6 atoms): 20 s (50 k-points, bands at 1 k-point) and 78 s (36 k-points, bands at 4 k-points, cell with vacuum) on 16 vCPUs (AMD EPYC).", "Together these used 33 vCPU-minutes."]}}